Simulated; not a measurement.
{"formula": "K6VBr8", "space_group": "Fm-3m", "property": "magnetic ordering temperature, exchange couplings and magnons", "method": {"name": "r²SCAN+U+rVV10 (U = 1 eV on V) fit to collinear orders' energies, with a classical Monte Carlo", "program": "The DFT code and UppASD 6.0.2", "known_error": "On oxides and fluorides with a U it was mostly too low, and came within a quarter of the measured ordering temperature for 7 of 9 in our first test but only 1 of 11 in a second, where it gave 0.1 to 2 times the measured one, and it was far too high for a ferromagnetic iodide."}, "notes": ["These values belong to the calculated collinear order, which may well not be the real one, and another order would have others.", "The couplings are from the energies of collinear orders, with the relaxed crystal held. 4 runs were made, in cells of up to 30 atoms. The k-meshes have 8 to 16 points.", "The remaining notes are on the crystal's structure and ground state.", "In our tests on five chlorides and bromides, the gap in r²SCAN with a U was up to 1.5 eV too narrow.", "r²SCAN+U+rVV10 can choose the wrong magnetic order, or give one to a crystal that really has none."], "caution": "The crystal's structure or ground state is in some doubt; see the notes after the results.", "values": {"curie_temperature_K": null}, "structure": {"cell": {"a": 12.889}, "sites": [["K", "24d", 0, 0.25, 0.25], ["V", "4a", 0, 0, 0], ["Br", "8c", 0.25, 0.25, 0.25], ["Br", "24e", 0.2103, 0, 0]], "relaxed_in": "r²SCAN+U+rVV10 (U = 1 eV on V)", "starting_structure": "a calculated one, made by putting other elements into a structure from the Materials Project or the Crystallography Open Database and relaxing it with the learned potential PET-OMat"}, "ground_state": {"method": "r²SCAN+U+rVV10", "program": "dft", "energy_above_hull_meV_per_atom": 25, "magnetic_order": "ferromagnetic", "kind_of_order_is_decided_in_this_method": false}, "notes_on_the_results": {"notes": ["They are fitted to E = −Σ J e·e over pairs of unit vectors, so a positive J favours parallel spins. There is 1 coupling, out to 9.1 Å, which takes in those of longer bonds. The fit misses the energies by 0.00 meV per spin, where those energies span 0.06 meV per spin. The spins are V 3.0 μB, by the orders' net moments. One of the orders lies 0.06 meV per spin below the calculated order.", "No coupling reaches 0.01 meV, so its spins are as good as free, and there are no values.", "The remaining notes are on the crystal's structure and ground state.", "The magnetic order is undecided, since the lowest states are too close to rank with confidence. The spins lie 9.1 Å or more apart and hardly couple, so they would be paramagnetic at all but the lowest temperatures.", "The gap depends on the order: in r²SCAN+U+rVV10 and on the same k-points, another state, with opposed spins and no net moment, has a gap that is 0.07 eV wider."]}, "run_times": {"this_property": ["r²SCAN+U+rVV10 single point, 2 runs (30 atoms, 8 k-points, spin-polarised): 24 to 27 s each on 4 vCPUs (Intel Xeon).", "r²SCAN+U+rVV10 single point, 2 runs (30 atoms, 16 k-points, spin-polarised): 14 to 23 s each on 16 vCPUs (Intel Xeon).", "Together these used 13 vCPU-minutes."]}}